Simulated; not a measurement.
{"material": "amorphous Hf₀.₇Ge₀.₃O₂ on monolayer MoSe₂", "family": "amorphous insulators on monolayer channels", "design": {"channel": "MoSe2", "host": "Hf", "guest": "Ge", "share": 0.3, "nitrogen": 0}, "what": "one cell of amorphous Hf₀.₇Ge₀.₃O₂", "formula": "Hf24Ge10O68", "method": "Quenched from the melt with the learned potential PET-MAD, which also gave the vibrations, and relaxed with its cell in r²SCAN (our DFT code). The gap with vibrations is from one snapshot, so its difference from the gap at rest is noisy. A gap is at Γ. It passes over one filled level for every 20 anions, and up to as many empty ones that are spread over fewer than ten atoms. The optical permittivity is from r²SCAN in VASP.", "check_against_measurements": {"summary": "This method failed its check, against 20 barriers for holes by photoemission on MoS₂ and WS₂ of one or more layers. A change of insulator was 1.31 eV off (root mean square), where 0.5 was allowed and predicting no change gives 1.28. The values were 1.0 eV off, and the worst, one each of TiO₂ and ZnO, 2.5 eV. Three changes of channel on silica were 0.95 eV off, against 0.57. Six conduction edges by internal photoemission were from 0.4 eV too low to 1.4 eV too high. These figures are from before hydrogen was tethered to the anions in the melt. The channel's gap, which the barrier for electrons subtracts, is unchecked, as are the density, the permittivity and the bonds.", "properties": {}}, "caveats": ["By our own rule, a cell is partly crystallised if its cations' strongest Bragg peak is over half a perfect crystal's. Glassy ones have 0.15 to 0.4 of it, and some lie between.", "The hybrid's gaps of these glasses can miss those of real films by about 2 eV either way. Silica's is 9.9 eV against a measured 8.9 (Afanas'ev and Stesmans, 2000)."], "quench_ps": 13.8, "partly_crystallised": false, "density_g_cm3": 7.319, "optical_permittivity_zz": 3.675, "gap_ev": {"r2scan": 4.156, "hse06": 5.251, "dielectric_dependent_pbe0": 6.221, "dielectric_dependent_pbe0_with_vibrations": 6.041}, "cations": {"Ge": {"anions_around": 4.3, "median_bond_angstrom": 1.775}, "Hf": {"anions_around": 6.125, "median_bond_angstrom": 2.101}}, "largest_force_left_ev_angstrom": 0.016, "structure_from_learned_potential": {"lattice_angstrom": [[11.172, 0.0, 0.0], [0.0, 11.172, 0.0], [0.0, 0.0, 11.172]], "sites_fractional": [["O", 0.9191, 0.3573, 0.5568], ["O", 0.0881, 0.2952, 0.3264], ["O", 0.401, 0.1727, 0.3205], ["O", 0.5554, 0.6059, 0.9784], ["Hf", 0.699, 0.2935, 0.1981], ["Hf", 0.008, 0.4155, 0.7235], ["O", 0.8696, 0.0746, 0.8477], ["Hf", 0.2408, 0.2904, 0.8151], ["O", 0.6107, 0.0795, 0.8527], ["O", 0.0613, 0.2359, 0.7401], ["Ge", 0.998, 0.1737, 0.8756], ["O", 0.0026, 0.1248, 0.0519], ["Hf", 0.7565, 0.6075, 0.1689], ["O", 0.6639, 0.625, 0.7619], ["O", 0.2939, 0.5263, 0.4754], ["Ge", 0.0094, 0.4009, 0.2368], ["Hf", 0.1743, 0.0324, 0.0609], ["Hf", 0.4043, 0.6781, 0.4975], ["O", 0.8308, 0.0359, 0.2518], ["Hf", 0.545, 0.1111, 0.4066], ["O", 0.4624, 0.8206, 0.6051], ["Hf", 0.3105, 0.9315, 0.6037], ["O", 0.523, 0.2723, 0.1144], ["Ge", 0.6294, 0.5643, 0.6219], ["O", 0.0654, 0.9073, 0.1509], ["O", 0.0201, 0.7857, 0.3812], ["O", 0.4732, 0.5286, 0.6163], ["O", 0.9181, 0.6861, 0.1497], ["O", 0.5829, 0.0608, 0.2185], ["O", 0.8575, 0.6877, 0.5629], ["O", 0.6177, 0.3607, 0.911], ["O", 0.2269, 0.7908, 0.6848], ["O", 0.3237, 0.6378, 0.9222], ["Ge", 0.475, 0.9741, 0.8884], ["O", 0.9003, 0.3036, 0.8806], ["O", 0.7787, 0.8667, 0.4266], ["O", 0.7566, 0.1769, 0.0605], ["O", 0.3802, 0.0415, 0.9976], ["O", 0.097, 0.4476, 0.1213], ["O", 0.1143, 0.0332, 0.3989], ["Hf", 0.2143, 0.7692, 0.8537], ["Hf", 0.7781, 0.2408, 0.539], ["Ge", 0.0412, 0.0422, 0.5449], ["Ge", 0.3678, 0.6637, 0.2058], ["O", 0.1333, 0.9054, 0.9333], ["O", 0.2866, 0.825, 0.4501], ["O", 0.36, 0.5249, 0.1298], ["Hf", 0.7544, 0.9252, 0.8639], ["O", 0.0959, 0.6662, 0.9543], ["Hf", 0.5304, 0.1442, 0.6737], ["Hf", 0.2078, 0.5142, 0.0038], ["O", 0.9784, 0.9065, 0.5941], ["O", 0.2668, 0.9917, 0.2222], ["O", 0.7924, 0.5565, 0.3341], ["O", 0.6995, 0.2415, 0.7015], ["O", 0.2674, 0.2874, 0.4591], ["O", 0.4551, 0.6601, 0.333], ["O", 0.4032, 0.2692, 0.7279], ["Hf", 0.3845, 0.3709, 0.574], ["Ge", 0.8668, 0.0675, 0.1062], ["O", 0.5237, 0.2678, 0.5287], ["O", 0.1294, 0.4312, 0.8636], ["O", 0.5889, 0.8678, 0.9371], ["Ge", 0.7924, 0.613, 0.8565], ["O", 0.3856, 0.8358, 0.8777], ["O", 0.2463, 0.1931, 0.1461], ["O", 0.8393, 0.9278, 0.0379], ["O", 0.8868, 0.5297, 0.7682], ["Ge", 0.463, 0.7277, 0.9685], ["Hf", 0.1638, 0.8564, 0.3076], ["O", 0.424, 0.0623, 0.5359], ["O", 0.6071, 0.6808, 0.5159], ["O", 0.337, 0.3819, 0.9469], ["O", 0.6352, 0.4566, 0.1634], ["O", 0.8673, 0.3518, 0.2014], ["O", 0.2202, 0.7071, 0.2278], ["Hf", 0.6335, 0.8597, 0.5511], ["O", 0.8485, 0.7642, 0.8853], ["O", 0.0504, 0.5306, 0.5874], ["Hf", 0.9812, 0.7899, 0.0338], ["O", 0.4144, 0.0195, 0.7502], ["Hf", 0.4278, 0.1309, 0.1476], ["O", 0.6925, 0.2368, 0.3693], ["O", 0.9135, 0.1295, 0.5324], ["O", 0.0199, 0.5038, 0.3586], ["O", 0.6568, 0.0721, 0.5533], ["O", 0.4259, 0.7772, 0.1127], ["Hf", 0.8769, 0.5306, 0.4846], ["Hf", 0.7322, 0.2363, 0.8786], ["Hf", 0.5036, 0.4374, 0.0239], ["Hf", 0.2189, 0.168, 0.3255], ["O", 0.7184, 0.886, 0.7012], ["Ge", 0.9146, 0.8111, 0.4895], ["O", 0.6766, 0.763, 0.186], ["O", 0.5649, 0.9257, 0.3926], ["O", 0.1605, 0.1549, 0.9129], ["O", 0.7196, 0.455, 0.5585], ["O", 0.7866, 0.5519, 0.9962], ["Hf", 0.1451, 0.4296, 0.4739], ["O", 0.2137, 0.3823, 0.6553], ["Hf", 0.695, 0.9133, 0.2672], ["O", 0.1734, 0.0489, 0.6266]]}, "structure_after_r2scan": {"lattice_angstrom": [[10.941, -0.159, -0.222], [-0.159, 10.935, -0.015], [-0.222, -0.015, 11.571]], "sites_fractional": [["O", 0.929, 0.3628, 0.5381], ["O", 0.0919, 0.2957, 0.3124], ["O", 0.4055, 0.1829, 0.3209], ["O", 0.5669, 0.6116, 0.0143], ["Hf", 0.6921, 0.269, 0.2042], ["Hf", 0.0231, 0.4344, 0.6996], ["O", 0.8655, 0.0759, 0.8483], ["Hf", 0.2365, 0.2884, 0.8061], ["O", 0.6092, 0.0784, 0.8498], ["O", 0.0406, 0.2487, 0.7423], ["Ge", 0.9912, 0.1836, 0.877], ["O", 0.0041, 0.1258, 0.0568], ["Hf", 0.7422, 0.6083, 0.1532], ["O", 0.6671, 0.609, 0.7626], ["O", 0.2953, 0.5239, 0.4695], ["Ge", 0.0059, 0.3972, 0.2236], ["Hf", 0.1686, 0.0338, 0.0602], ["Hf", 0.4078, 0.6792, 0.49], ["O", 0.8363, 0.0371, 0.2462], ["Hf", 0.5415, 0.1164, 0.4172], ["O", 0.4616, 0.8243, 0.6043], ["Hf", 0.3041, 0.9296, 0.6073], ["O", 0.5142, 0.2614, 0.1113], ["Ge", 0.6376, 0.5667, 0.6184], ["O", 0.0673, 0.905, 0.1513], ["O", 0.009, 0.7868, 0.3734], ["O", 0.4771, 0.5309, 0.6107], ["O", 0.9135, 0.6771, 0.1431], ["O", 0.5917, 0.0743, 0.233], ["O", 0.8585, 0.6857, 0.5521], ["O", 0.6024, 0.3579, 0.9104], ["O", 0.2196, 0.7963, 0.696], ["O", 0.3329, 0.631, 0.9265], ["Ge", 0.473, 0.9777, 0.8898], ["O", 0.8976, 0.3055, 0.9116], ["O", 0.7816, 0.8816, 0.4383], ["O", 0.7449, 0.1632, 0.0581], ["O", 0.3824, 0.0416, 0.9984], ["O", 0.0876, 0.4379, 0.1071], ["O", 0.1204, 0.0346, 0.4053], ["Hf", 0.2143, 0.7643, 0.8582], ["Hf", 0.7774, 0.2467, 0.5479], ["Ge", 0.0485, 0.0538, 0.5462], ["Ge", 0.3649, 0.6633, 0.2053], ["O", 0.1351, 0.8995, 0.9383], ["O", 0.2794, 0.8206, 0.4555], ["O", 0.3559, 0.5209, 0.1311], ["Hf", 0.7563, 0.921, 0.8667], ["O", 0.0999, 0.6587, 0.9604], ["Hf", 0.5283, 0.1478, 0.6789], ["Hf", 0.207, 0.5052, 0.0004], ["O", 0.9993, 0.9064, 0.5894], ["O", 0.272, 0.9914, 0.228], ["O", 0.7811, 0.563, 0.318], ["O", 0.7057, 0.2485, 0.71], ["O", 0.2627, 0.2832, 0.4581], ["O", 0.456, 0.6634, 0.3308], ["O", 0.3999, 0.2731, 0.7243], ["Hf", 0.3817, 0.3713, 0.5728], ["Ge", 0.866, 0.0644, 0.1038], ["O", 0.5275, 0.2729, 0.5371], ["O", 0.1409, 0.4424, 0.8448], ["O", 0.5906, 0.8689, 0.9451], ["Ge", 0.801, 0.6021, 0.8557], ["O", 0.3865, 0.834, 0.8834], ["O", 0.2482, 0.1903, 0.1449], ["O", 0.8482, 0.9233, 0.0316], ["O", 0.9022, 0.5337, 0.7668], ["Ge", 0.4696, 0.7308, 0.9806], ["Hf", 0.1617, 0.8549, 0.3096], ["O", 0.4208, 0.0648, 0.5417], ["O", 0.6116, 0.687, 0.5181], ["O", 0.3317, 0.3694, 0.9469], ["O", 0.6394, 0.439, 0.1609], ["O", 0.8626, 0.3316, 0.2034], ["O", 0.2169, 0.7045, 0.2341], ["Hf", 0.6355, 0.8714, 0.5575], ["O", 0.8527, 0.7587, 0.8868], ["O", 0.0562, 0.5458, 0.5639], ["Hf", 0.984, 0.782, 0.035], ["O", 0.4083, 0.0192, 0.7525], ["Hf", 0.4243, 0.1152, 0.156], ["O", 0.6947, 0.237, 0.3818], ["O", 0.9128, 0.13, 0.5344], ["O", 0.0169, 0.5032, 0.3418], ["O", 0.6565, 0.074, 0.5652], ["O", 0.4171, 0.7818, 0.1142], ["Hf", 0.8737, 0.5352, 0.4605], ["Hf", 0.728, 0.2416, 0.886], ["Hf", 0.5011, 0.4279, 0.0284], ["Hf", 0.2209, 0.1686, 0.3218], ["O", 0.7212, 0.8775, 0.7077], ["Ge", 0.9199, 0.8147, 0.4889], ["O", 0.6801, 0.7745, 0.1887], ["O", 0.5602, 0.9298, 0.397], ["O", 0.1526, 0.1559, 0.9084], ["O", 0.7257, 0.4576, 0.5526], ["O", 0.7885, 0.539, 0.989], ["Hf", 0.1386, 0.4266, 0.4606], ["O", 0.2062, 0.3818, 0.6447], ["Hf", 0.6967, 0.9178, 0.2816], ["O", 0.1819, 0.0707, 0.6319]]}, "run_times": ["r²SCAN and HSE06 on the channel in our DFT code, 2 runs (3 to 12 atoms): 10 to 58 s each on 16 vCPUs (AMD EPYC).", "melt, quench and vibrations of the glass with PET-MAD, 6 runs (102 atoms): 838 to 933 s each on 4 vCPUs (Intel Xeon).", "r²SCAN relaxation of the glass in our DFT code, 6 runs (102 atoms): 213 to 309 s each on 16 vCPUs (AMD EPYC).", "levels of the glass in our DFT code, once with HSE06 and twice with dielectric-dependent PBE0, 6 runs (102 atoms): 456 to 827 s each on 16 vCPUs (AMD EPYC, Intel Xeon).", "melt and quench of the film with PET-MAD, 16 runs (132 atoms): 987 to 2,175 s each on 4 vCPUs (AMD EPYC, Intel Xeon).", "relaxation of the sheet on the film with PET-MAD and D3, 16 runs (168 atoms): 378 to 940 s each on 4 vCPUs (AMD EPYC, Intel Xeon).", "r²SCAN+rVV10 relaxation of the stack in our DFT code, 16 runs (168 atoms): 111 to 201 s each on 16 vCPUs (AMD EPYC)."]}